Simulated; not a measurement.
{"formula": "TiCrAg", "space_group": "P4/nmm", "property": "optical response and colour of a metal", "method": {"name": "r²SCAN", "program": "dft", "known_error": "In our tests on 21 metals, its reflectance near 633 nm missed the measured one by 4 percentage points in the median, but by 19 to 28 in copper, TiN and AuAl₂, and in an earlier test by 38 in VN."}, "notes": ["The spectrum is that of independent particles, without local fields or spin–orbit coupling. The free electrons' damping isn't calculated, but taken as 0.1 eV. The transitions between bands are smeared by 0.1 eV, and their lifetimes, which would smooth peaks and dips, are left out.", "A reflectance is a flat surface's at normal incidence, and the colour is that of its mirror reflection in daylight. They and ε are means over polarisations. The film is free-standing and has that mean ε, and the sunlight is AM1.5G. The sphere is far smaller than the wavelength, and a value for a range is a mean over photon energy.", "r²SCAN puts the filled d bands of Ag too high, so any transitions from them begin too low, in a true metal by some tenths of an eV. These are the figures of the magnetic order that is given, and can change much with that order. The plasma energy and colour can be far off if the moments are false.", "The lowest plasmon is taken as the first energy at which ε₁ rises through zero with an ε₂ under 2, or under 5 if that zero is sharp. The strongest peak of energy loss can lie far higher. Over 8 eV ε₁ often grazes zero, so the plasmon can be many eV wide, and another zero could have counted. Its energy hasn't been tested against measurement.", "The remaining notes are on the crystal's structure and ground state.", "r²SCAN puts the magnetic metals Cr, Fe and Co too low in energy beside many of their compounds, so one that has been made can seem unstable, most of all where that element is among its competing phases.", "r²SCAN can give a metal moments that are too large, or that the real one lacks, and can choose the wrong order."], "structure": {"origin_choice": 2, "cell": {"a": 2.924, "c": 11.03}, "sites": [["Ti", "2c", 0.25, 0.25, 0.2195], ["Cr", "2c", 0.25, 0.25, 0.9361], ["Ag", "2c", 0.25, 0.25, 0.5929]], "relaxed_in": "r²SCAN", "starting_structure": "a calculated one from the Alexandria database"}, "values": {"unscreened_plasma_energy_of_free_electrons_eV": 2.53, "least_unscreened_plasma_energy_over_polarisations_eV": 1.38, "polarisation_of_plasmon_and_onset": "across c", "lowest_plasmon_eV": 10.24, "interband_onset_eV": null, "reflectance_percent": {"450 nm": 54, "550 nm": 58, "633 nm": 60, "650 nm": 61}, "permittivity_at_633_nm": {"ε1": -3.1, "ε2": 25}, "interband_ε2": {"0.5 eV": 77, "0.75 eV": 53, "1 eV": 44, "1.25 eV": 41, "1.5 eV": 30, "2 eV": 25, "3 eV": 15, "5 eV": 8.3}, "plasmonic_quality_−ε1/ε2_at_633_nm": 0.12, "colour_CIELAB": {"L*": 81, "a*": 0, "b*": 3, "C*": 3}, "sunlight_absorbed_by_an_opaque_piece_percent": 40, "daylight_through_a_10_nm_film_percent": 19, "width_of_hyperbolic_range_eV": 0.0, "absorption_of_a_small_sphere_in_water_um2_per_um3": {"400 to 700 nm": 14, "700 to 1350 nm": 3.8}, "mean_interband_ε2_from_800_to_2500_nm": 46}, "ground_state": {"method": "r²SCAN", "program": "dft", "energy_above_hull_meV_per_atom": 46, "magnetic_order": "antiferromagnetic"}, "notes_on_the_results": {"notes": ["The free electrons' plasma energy is 2.53 eV (2.9 across c and 1.4 along c). The plasmon is given for light polarised across c, where the crystal conducts best. That polarisation's ε₁ first rises through zero at 0.26 eV, but with an ε₂ of 104 that is too damped to count as a plasmon. The lowest zero that is sharp, or has little loss, is the plasmon at 10.24 eV.", "Up to 8 eV, the mean ε₂ of the transitions between bands has a local peak of 82 at 0.4 eV. For light polarised across c, the ε₂ of the transitions between bands is already over 1 at 0.3 eV, the lowest energy that is looked at, so no onset is given. A clear window, in which it stays under 1 just above the plasmon, is looked for only where the plasmon lies under 5 eV.", "The absorption of a small sphere of it in water has no strong, clear peak between 0.5 and 5 eV, but rises to 63 μm² per μm³ by 5 eV. The sphere's plasmon needs ε₁ near −3.5 and a small ε₂.", "From 1.18 eV to 1.80 eV, ε₁ is negative for one polarisation and positive for another, and that is the widest of several such stretches. But to count as hyperbolic it has to be larger in size than ε₂ in both, and no such range is 0.05 eV wide. Within that stretch it comes nearest at 1.30 eV, where ε is 11 + 32i across c and −18 + 52i along c."]}, "run_times": {"this_property": ["r²SCAN single point with independent-particle optics (6 atoms, 864 k-points, 432-point k-mesh for the optics, 95 bands, k·p interpolation between the k-points, spin-polarised): 1.9 min on 4 vCPUs (AMD EPYC)."]}}